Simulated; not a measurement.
{"material": "Ni₃Al with Au on 2 of 15 Ni sites and In on 1 of 5 Al sites", "family": "alloyed compounds of solder joints and wire bonds", "design": {"compound": "Ni3Al", "pad_additive": "Au", "pad_percent": 10, "solder_additive": "In", "solder_percent": 10}, "formula": "Ni13Au2Al4In", "started_from": "a structure of the plain compound from a list of calculated crystals, which a learned potential may have relaxed", "space_group_of_that_start": "Pm-3m", "method": "r²SCAN, at 0 K, with the cell and atoms relaxed and without spin–orbit coupling", "check_against_measurements": {"summary": "For plain compounds the change of volume passed its check against diffraction, where differences between two missed by 1.6 percentage points (root mean square, 106 crystals), or 2.1 for those of Fe and Co (19). So did an additive's effect on it in alloys without Fe or Co, missing by 0.8 in 10 series. The heat was compared with calorimetry on 52 crystals, and on 11 additions, whose effects it missed by 3.7 kJ for each mole of atoms, against a bar of 2.5, and the energy above rivals is unchecked.", "properties": {"change of volume": {"bar": "missed, with an error in an additive's effect of 1.01 percentage points in alloys with Fe or Co, the only ones that missed, against a bar of 1 and 1.7 for predicting no change", "least_change_taken_as_resolved": "2.2 percentage points"}, "heat of reaction": {"bar": "missed, with an error in a change of 11 kJ for each mole of atoms, against a bar of 8 and 27 for predicting no change", "least_change_taken_as_resolved": "11.1 kJ/mol of atoms"}}}, "warnings": "The compound is in the lowest of the ordered structures that were tried, which isn't always the one that is known, and it may form only when hot or under pressure. Most measured compounds of Cu, Ni, Fe and Co give out more heat than is calculated, so a positive heat needn't mean that one doesn't form. The rivals are the elements and a list of binary compounds, calculated in the same way, with no solid solutions or ternary compounds. Phonons aren't tested.", "volume_change_on_forming_from_the_solid_elements_percent": -8.03, "heat_of_formation_kJ_per_mole_of_atoms": -29.2, "energy_above_its_rivals_kJ_per_mole_of_atoms": 6.23, "rivals_lowest_mixture_by_shares_of_the_atoms": {"Ni": 0.05, "Au3In2": 0.05, "Au7In3": 0.1, "Ni3Al": 0.8}, "largest_move_of_an_atom_on_relaxing_angstrom": 0.16, "largest_strain_of_the_cells_shape_percent": 1.1, "passes_the_test_of_stability": false, "test_of_stability": "On relaxing, no atom moves by over 0.6 Å and the cell's shape strains by at most 12%. The crystal also lies at most 5 kJ for each mole of atoms above its rivals, or, if the compound without additives already lies above its own rivals, at most 5 kJ more than that.", "volume_cubic_angstrom_per_atom": 12.035, "density_g_per_cm3": 9.518, "structure_before_relaxing": {"cell_angstrom": [[5.1468, 0.0, 0.0], [0.0, 6.3036, 0.0], [-2.5734, -2.1012, 7.4288]], "symbols": ["Al", "Au", "Ni", "Ni", "Al", "Ni", "Ni", "Ni", "Al", "Au", "Ni", "Ni", "Al", "Ni", "Ni", "Ni", "In", "Ni", "Ni", "Ni"], "fractional_positions": [[0.0, 0.0, 0.0], [0.1, 0.9, 0.7], [0.2, 0.3, 0.9], [0.5, 0.0, 0.0], [0.8, 0.2, 0.6], [0.9, 0.1, 0.3], [-0.0, 0.5, 0.5], [0.3, 0.2, 0.6], [0.6, 0.4, 0.2], [0.7, 0.3, 0.9], [0.8, 0.7, 0.1], [0.1, 0.4, 0.2], [0.4, 0.6, 0.8], [0.5, 0.5, 0.5], [0.6, 0.9, 0.7], [0.9, 0.6, 0.8], [0.2, 0.8, 0.4], [0.3, 0.7, 0.1], [0.4, 0.1, 0.3], [0.7, 0.8, 0.4]]}, "structure_after_relaxing": {"cell_angstrom": [[5.1401, -0.0371, -0.028], [-0.0455, 6.3056, -0.0263], [-2.5953, -2.1143, 7.45]], "symbols": ["Al", "Au", "Ni", "Ni", "Al", "Ni", "Ni", "Ni", "Al", "Au", "Ni", "Ni", "Al", "Ni", "Ni", "Ni", "In", "Ni", "Ni", "Ni"], "fractional_positions": [[0.00777, -0.01094, 0.0157], [0.09504, 0.9081, 0.7071], [0.20797, 0.31105, 0.90839], [0.50467, -0.00321, 0.01146], [0.79083, 0.20506, 0.58683], [0.8938, 0.10852, 0.2978], [-0.00593, 0.49232, 0.49736], [0.2942, 0.21354, 0.59465], [0.59962, 0.40684, 0.20987], [0.70395, 0.29241, 0.90102], [0.78927, 0.70164, 0.09405], [0.10886, 0.39148, 0.20306], [0.39797, 0.5981, 0.79749], [0.50404, 0.49715, 0.50197], [0.59946, 0.88711, 0.70373], [0.90019, 0.59526, 0.79922], [0.20182, 0.79995, 0.38927], [0.30396, 0.69559, 0.09137], [0.40627, 0.10974, 0.298], [0.69626, 0.8003, 0.39165]]}, "additives_sites": "One ordered arrangement, the lowest that the learned potential PET-MAD found on relaxing candidates. It also gave the starting volume.", "moments_from_a_parallel_start_bohr_magnetons": [-0.02, 0.01, 0.26, 0.29, -0.02, 0.31, 0.28, 0.22, -0.02, 0.01, 0.25, 0.31, -0.02, 0.33, 0.19, 0.23, -0.02, 0.32, 0.27, 0.24], "run_times": ["search of arrangements with the learned potential PET-MAD (20 atoms): 52 s on 16 vCPUs (Intel Xeon).", "r²SCAN relaxation of the cell (20 atoms): 1,616 s on 16 vCPUs (AMD EPYC).", "r²SCAN relaxation of the cell (20 atoms): 1,444 s on 60 vCPUs (AMD EPYC)."]}